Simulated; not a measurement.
{"property": "XPS core-level shifts at a defect", "host": "α-quartz SiO₂", "formula": "SiO2", "space_group": "P3_221", "defect": "a vacancy of Si next to an interstitial H", "symbol": "v_Si–H_i(-3)", "charge": -3, "series": ["Core-level shifts of the host's atoms around an interstitial guest next to a vacancy of Si in α-quartz SiO₂"], "method": "Every value is calculated by DFT, and not measured, in the plane-wave PAW program VASP 6.6.1. The cell has 144 sites, on a lattice from r²SCAN in our DFT code, with one mean-value k-point, a cutoff of 410 eV and the PAW files H, O and Si_GW. The start is the lowest state of this charge in an earlier search of many sites, shapes and spins, in r²SCAN and HSE06. Its relaxation is in the meta-GGA r²SCAN, as a closed shell. That state's bonds, charges and core levels are used to choose at most three atoms, within 5.5 Å of the defect. On that structure, r²SCAN, the screened hybrid HSE06 and the GGA PBEsol give each one's binding energy as the difference of two total energies (ΔSCF), without and with a whole core hole. Its electron leaves the cell, the valence electrons relax, and the atoms and the other core electrons are held. The hole has no spin, and there is no spin–orbit coupling. Such an energy holds a constant of the PAW file, so only its shift is given, from a reference in the same supercell. Our own code aligns each cell with the perfect one by its far atoms' core levels, and takes out the potential of a charged defect's images, as Kumagai and Oba's point charges (Phys. Rev. B 89, 195205) in the crystal's calculated static permittivity. Bader charges are from critic2, with the smooth valence density summed in the whole density's basins, so they can differ from all-electron ones. The warm-ups start from neutral atoms' density, which in a charged cell draws a harmless warning from VASP's mixer (BRMIX).", "definitions": "A positive shift is to a higher binding energy. It's that between two peaks of one sample, with one Fermi level, in the limit of few defects. A defect that moves the Fermi level also moves all the peaks together, which isn't counted. A charged defect's own potential is counted, with no screening by free carriers or by a nearby defect of the other sign. The initial-state part is from the Kohn–Sham core level in the ground state, and the screening part is the rest, which is negative where the electrons screen the hole better than at the reference. The final state is the one that an SCF with a closed shell reached, and there are no satellites, widths or intensities. Few atoms lie beside a dilute defect, so a shift doesn't show that its peak could be seen. A small v is a vacancy.", "lab_check": "This method missed its lab check, whose mark was a mean miss of 25%. On 36 shifts of a host's atom with one or two known bonds changed, r²SCAN's mean miss was 0.63 eV, or 56% of the measured shifts' mean size (59% in HSE06 and 52% in PBEsol). Of the 34 that were measured at 0.3 eV or more, it gave 33 the right sign and 1 almost no shift, but it gave the smaller shift of Si–H in silicon the wrong sign. All are lines of O, C, Si, Ge or As, so no metal's line was checked, and none was measured at a lone defect in a bulk crystal. They are of the same bond at a surface, at an interface or in a film, where its strain, screening and charge differ. Our shift was too large in 13 of the 14 where our defect was charged (mostly O–H), and too small in 15 of the 22 where it was neutral. On 6 shifts between two forms of a guest, mostly in heavily doped or implanted samples, r²SCAN's mean miss was 2.55 eV (89%), with every sign right. Most of that miss is from two shifts in SiO₂ between forms of opposite charge, which it made about 2.5 times too large.", "known_error": "In our tests in r²SCAN, a cell about twice as large moved 35 shifts at 16 charged defects by a mean 0.02 eV (1.5% of their mean size) and at most 0.08, and 12 shifts at 6 neutral ones by a mean 0.04 eV (6%) and at most 0.15, at a deep defect in silicon. A cutoff of 600 eV with harder PAW files for the light elements moved 20 shifts by a mean 0.01 eV (0.7%). Like atoms' core levels in the perfect cells differ by up to 0.04 eV, and mostly by under 0.01, so a shift of under 0.1 eV means little. Searching 61 defects again, with three times the random moves, found a lower state at 7 of their 183 stable charges (4%).", "notes": ["In r²SCAN the core levels of the atoms far from v_Si–H_i(-3) scatter by 0.23 eV, so its alignment is less sure, and any error in that moves all its shifts alike.", "H has no core level.", "In our tests on a few gas molecules, the frozen core of this PAW file for Si made Si 2p shifts about 10% larger than all-electron ΔSCF's in PySCF with bonds to F or Cl, and about 20% with bonds to O."], "lines": [{"line": "O 1s", "atom": "O5", "which": "an O that is bonded to H, and is on or near a site of its own, 1.1 Å from the nearest part of the defect", "neighbours_in_r²SCAN": "1 H at 1.06 Å and 1 Si at 1.58 Å", "Bader_charge_in_r²SCAN_e": -1.52, "against": "the line of O in the perfect crystal", "shift_eV": {"r²SCAN": -3.69, "HSE06": -3.69, "PBEsol": -3.63}, "agreement_between_methods": "The three methods agree on the sign. They span 0.06 eV, or 2% of their mean size.", "parts_in_r²SCAN_eV": {"initial_state": -3.59, "screening": -0.1}, "alignment_and_images_included_in_r²SCAN_eV": -2.03, "reference_sites_in_r²SCAN": [{"neighbours": "2 Si at 1.61 to 1.62 Å", "Bader_charge_e": -1.62}]}, {"line": "Si 2p", "atom": "Si12", "which": "the Si whose bonds the defect changes most, or one of several such, which is on or near a site of its own, 1.8 Å from the nearest part of the defect", "neighbours_in_r²SCAN": "5 O at 1.63 to 1.84 Å", "Bader_charge_in_r²SCAN_e": 3.25, "against": "the line of Si in the perfect crystal", "shift_eV": {"r²SCAN": -2.11, "HSE06": -2.12, "PBEsol": -2.11}, "agreement_between_methods": "The three methods agree on the sign. They span 0.01 eV, or 0% of their mean size.", "parts_in_r²SCAN_eV": {"initial_state": -1.91, "screening": -0.2}, "alignment_and_images_included_in_r²SCAN_eV": -1.93, "reference_sites_in_r²SCAN": [{"neighbours": "4 O at 1.61 to 1.62 Å", "Bader_charge_e": 3.23}]}, {"line": "O 1s", "atom": "O11", "which": "of the O at and around the defect, the one with the largest initial-state shift, which is on or near a site of its own, 1.7 Å from the nearest part of the defect", "neighbours_in_r²SCAN": "1 Si at 1.54 Å", "Bader_charge_in_r²SCAN_e": -1.55, "against": "the line of O in the perfect crystal", "shift_eV": {"r²SCAN": -5.9, "HSE06": -5.94, "PBEsol": -5.75}, "agreement_between_methods": "The three methods agree on the sign. They span 0.19 eV, or 3% of their mean size.", "parts_in_r²SCAN_eV": {"initial_state": -5.32, "screening": -0.58}, "alignment_and_images_included_in_r²SCAN_eV": -1.93, "reference_sites_in_r²SCAN": [{"neighbours": "2 Si at 1.61 to 1.62 Å", "Bader_charge_e": -1.62}]}], "structure_in_r²SCAN": {"shape": "One Si lies between the sites, with 4 O at 1.61 to 1.63 Å. One O lies between the sites, with 2 Si at 1.61 to 1.62 Å. One O lies between the sites, with 2 Si at 1.59 to 1.84 Å. One H lies between the sites, with 1 O at 1.06 Å. A 4-fold site of Si is empty, 1.65 Å from the Si, 2.41 Å from the O and 5.15 Å from the O. A 4-fold site of Si is empty, 2.82 Å from the Si, 2.48 Å from the O and 2.65 Å from the O. A 2-fold site of O is empty, 1.73 Å from the Si, 1.11 Å from the O and 3.73 Å from the O. A 2-fold site of O is empty, 2.73 Å from the Si, 1.58 Å from the O and 1.44 Å from the O.", "largest_force_eV_per_Å": 0.03, "nearest_and_most_shifted_atoms": {"columns": "atom, x, y and z (Å from the defect's middle), Bader charge (e), and initial-state shift (eV; O 1s and Si 2p) from its own site in the perfect crystal, or for one of the defect's own atoms from its reference", "rows": ["Si1 -0.814 -0.811 1.187 +3.24 -2.09", "O2 0.523 -0.364 0.415 -1.61 -2.41", "O3 1.363 1.700 -1.273 -1.60 -3.63", "H4 -1.302 0.805 -1.997 +0.70 –", "O5 -1.661 1.785 -1.787 -1.52 -3.59", "Si6 1.553 0.836 0.046 +3.21 -2.65", "O7 -1.034 -0.501 -2.438 -1.54 -4.77", "O8 -0.909 -2.423 1.259 -1.62 -2.08", "O9 -1.056 -0.253 2.682 -1.62 -2.16", "O10 -2.047 -0.223 0.300 -1.61 -2.38", "O11 0.926 -1.998 3.723 -1.55 -5.32", "Si12 2.262 2.392 -2.717 +3.25 -1.91", "Si13 -2.513 2.453 -2.940 +3.21 -2.52", "O14 1.443 1.384 -3.709 -1.62 -2.66", "O15 3.704 1.950 -2.002 -1.61 -2.49", "O16 1.591 3.877 -2.436 -1.61 -2.34", "Si17 1.390 -3.407 4.145 +3.18 -3.44", "Si18 -0.153 -1.607 -3.064 +3.20 -3.20", "O19 3.214 3.071 -4.114 -1.60 -3.04"]}, "primitive_cell_Å": ["4.9192 0.0000 0.0000", "-2.4596 4.2602 0.0000", "0.0000 0.0000 5.4160"], "supercell_matrix": [[-2, 1, 0], [-2, -3, 0], [2, 1, 2]], "nearest_image_Å": 13}, "run_times": ["r²SCAN relaxation in VASP, with core levels and a triplet's single point (144 atoms): 926 s on 16 vCPUs (Intel Xeon).", "r²SCAN relaxation of the perfect cell in VASP, with core levels and Bader charges (144 atoms): 271 s on 16 vCPUs (Intel Xeon).", "r²SCAN single point in VASP, and its Bader charges in critic2, 2 runs (144 atoms): 174 to 191 s each on 16 vCPUs (AMD EPYC, Intel Xeon).", "r²SCAN single points without a core hole and with each, in VASP, from a semilocal warm-up, 3 runs (144 atoms): 248 to 752 s each on 16 vCPUs (AMD EPYC, Intel Xeon).", "HSE06 single point without a core hole, in VASP, from a semilocal warm-up, 2 runs (144 atoms): 570 to 608 s each on 16 vCPUs (AMD EPYC).", "HSE06 single point with a core hole, in VASP, from a semilocal warm-up, 5 runs (144 atoms): 742 to 1,069 s each on 16 vCPUs (AMD EPYC).", "PBEsol single points without a core hole and with each, in VASP, from a semilocal warm-up, 3 runs (144 atoms): 152 to 299 s each on 16 vCPUs (AMD EPYC).", "PBEsol single point without a core hole, in VASP, from a semilocal warm-up (144 atoms): 74 s on 16 vCPUs (Intel Xeon)."]}